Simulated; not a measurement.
{"formula": "NbPd3Se4", "space_group": "P-43m", "property": "orbital make-up of the electronic states", "method": {"name": "r²SCAN+rVV10, with Löwdin's projections of the states", "program": "our DFT code", "known_error": "In our tests on 61 crystals, our DFT code and VASP agreed within 0.05 eV on a centre and 1 point on a share nine times in ten, but another choice of orbitals often changes a share by 10 to 60% of itself, and typically moves a centre by 0.1 eV, or by 0.3 for an early metal's d and 0.7 for a metal's p."}, "notes": ["Our DFT code projects the states on free atoms' orbitals, made orthogonal by Löwdin's method, and our own script averages over energy, so counts and shares are approximate.", "A shell's centre is the mean energy of the middle 80% of its filled states, over all its element's atoms, and its marks are the means around their 10% and 90% points. Its count includes its share of the bonds, so a formally empty shell has one too.", "Energies are from the Fermi level, and states are counted down to −12 eV, or −17 for Nb 4d and Se 4p. A shell may have gaps between its marks, so its centre is a mean and needn't be a level. Weight in a distant band can pull a mark far out, and the centre too.", "Densities of states are of both spins, and are converged to about 5%, except beside narrow peaks and in dips. Those at the Fermi level are averaged over about 0.1 eV, so beside a steep edge they take in its tail.", "The rest of the states lies in shells that aren't named, such as most elements' outer s, or in no orbital, as between the atoms. Most metals' empty p shells aren't projected on, so their neighbours' counts and shares take in part of that weight.", "These states are calculated without spin–orbit coupling, which would split Se 4p."], "values": {"filled_shells": {"Pd 4d": {"electrons_per_atom": 9.1, "centre_eV": -3.01, "lower_mark_eV": -5.0, "upper_mark_eV": -1.2}, "Nb 4d": {"electrons_per_atom": 4.3, "centre_eV": -3.05, "lower_mark_eV": null, "upper_mark_eV": -1.1}, "Se 4p": {"electrons_per_atom": 4.3, "centre_eV": -3.81, "lower_mark_eV": -5.4, "upper_mark_eV": -1.0}}, "states_at_the_fermi_level_per_eV_per_atom": 1.22, "mean_states_per_eV_per_atom_in_ranges_from_the_fermi_level": {"−1.5 to 0 eV": 0.67, "−0.3 to 0 eV": 0.68, "0 to 0.3 eV": 1.14, "0 to 1.5 eV": 0.25}, "shares_at_the_fermi_level_percent": {"Se 4p": 47, "Pd 4d": 40, "Nb 4d": 8, "the rest": 4}, "states_at_the_fermi_level_per_eV_per_atom_of_its_element": {"Pd 4d": 1.31, "Nb 4d": 0.82, "Se 4p": 1.14}}, "structure": {"cell": {"a": 5.795}, "sites": [["Pd", "3c", 0, 0.5, 0.5], ["Nb", "1b", 0.5, 0.5, 0.5], ["Se", "4e", 0.2523, 0.2523, 0.2523]], "relaxed_in": "r²SCAN+rVV10", "starting_structure": "a calculated one from the Alexandria database"}, "ground_state": {"method": "r²SCAN+rVV10", "program": "our DFT code", "energy_above_hull_meV_per_atom": 145, "magnetic_order": "none"}, "notes_on_the_results": {"notes": ["Part of Nb 4d lies far down, among the s bands, which pull its lower mark down to −7.7 eV, so that isn't given as a value.", "Within 1.5 eV of the Fermi level the density of states, per eV and atom and averaged over about 0.1 eV, is highest (1.51) at −1.45 eV. It stays above half of that from −2.12 to −1.18 eV, which reaches beyond those 1.5 eV. Within 1.5 eV of the Fermi level it is lowest (0.000) at +1.20 eV."]}, "run_times": {"this_property": ["Our DFT code, r²SCAN+rVV10 single point with density of states (8 atoms, 6×6×6 k-mesh, 12×12×12 k-mesh for the density of states): 47 s on 4 vCPUs (AMD EPYC)."]}}